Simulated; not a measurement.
{"film": "amorphous HfAl₂O₅", "guest": "Pt", "charge": "0", "method": "Plane-wave PAW DFT in our DFT code, at Γ, in fixed periodic cells with one added atom of the guest. Many starts were proposed by a learned potential, and r²SCAN found every structure here, with a cutoff of 330 eV, coarse grids and a held total spin. Energies are single points at those structures, with a free spin and the program's search for lower electronic states, in r²SCAN, r²SCAN+rVV10 and PBEsol at 570 eV, and in HSE06 and DD-PBE0 at 510 eV. (The cutoffs are smooth, and the program's warnings quote their upper ends, 10% higher.) Another method may prefer another site, spin or path than r²SCAN's. DD-PBE0 is PBE0 with 1/ε∞ of exact exchange, here 0.3. A full shell with a wide gap was tested for a magnetic state only in r²SCAN. There is no spin–orbit coupling, and no thermal or zero-point term. A cell's highest filled and lowest empty Kohn–Sham levels are given where they lie at the guest, shifted for its images, which can put them outside the gap.", "cells": "The film is modelled by 6 periodic cells, with no surface, which were chosen from 8 for a low energy and a wide gap. First the learned potential PET-MAD-S 1.6 quenched them from the melt at a median rate of about 70 K/ps, with springs to keep hot anions from pairing. r²SCAN, in an earlier build of our DFT code, then aged each by keeping whichever of over 100 local disturbances lowered it, and r²SCAN+rVV10 relaxed it to zero stress. This record uses 2 of them.", "check_against_measurements": "This film and charge haven't been checked. In the method's main check, which it missed, singly charged ions' barriers in SiO₂ and As₂Se₃ were about a quarter too low. Six looser comparisons were from 56% too low to 31% too high, and four disputed or doubtful measurements were missed by factors of 2 to 9.", "known_errors": "Cells' barriers scatter by a median 21% of their mean. A missed chain leaves a barrier too high, and a missed site too low. Searched twice as hard from another seed, 11 barriers under 2.8 eV moved by a mean of 7% (37% at worst). Higher ones are usually too high: 11 moved by a mean of 12% (39% at worst), mostly downwards. The RPA, at r²SCAN's structures, differed from 113 full shells' barriers by a mean of 4%, and VASP's r²SCAN from 14 barriers by 1%. In cells four times as large, 9 barriers at charge +1 moved by a mean of 1.4%, and 3 other saddles weren't found again. Real films have rarer and deeper traps, and other defects, than a few small cells do.", "film_alone": {"atoms_in_a_cell": {"Al": 28, "Hf": 14, "O": 70}, "density_g_per_cm3": 5.83, "r²SCAN_permittivity_at_Γ_as_a_median_of_three_cells": {"static": 13.56, "optical": 3.38}, "gap_at_Γ_eV": {"r²SCAN": 4.77, "r²SCAN+rVV10": 4.72, "PBEsol": 4.12, "HSE06": 5.89, "DD-PBE0": 7.15}}, "definitions": "A cell's barrier is the highest top on the lowest chain of hops found that takes the guest from its lowest site to a site at least 10 Å away, and counts from the lowest site. The search, in r²SCAN, pulled the guest from the low sites in many directions, ran elastic bands between some of them, converged the saddles that mattered, and relaxed to both sides of each. The other methods were run only at the first site and r²SCAN's one or two highest tops, so they can miss their own highest. It's that atom's own barrier, with no field and no other defect. The charge is the whole cell's, and the barrier has no correction for its images. The film's strain energy is that of its atoms as they stand, with the guest taken away, over the untouched film. Its lasting change compares the last site with the first, each emptied and relaxed. Two of the film's atoms count as bonded up to 0.33 Å over their covalent radii's sum, unless both are Si, Ge, B or P and they share two or more N, O or C neighbours. A bond is listed as broken or made only if their distance also changes by over 0.5 Å, and a metal's contacts with metals, Si or Ge aren't listed.", "this_charge's_mean_energy_over_the_stablest_at_mid-gap_eV": {"r²SCAN": 0.05, "HSE06": 0.7}, "methods_spread_percent_of_r²SCAN's": 10, "methods_agree_on_the_cells'_order": true, "by_cell": {"cell 1": {"search": "9 paths that a learned potential proposed, 396 pulls and 19 bands met 219 sites and 64 converged saddles, in 15,255 force calls, of which the last 5,307 gained little or nothing.", "r²SCAN": {"lowest_site": {"film's_bonds_changed": {"broken": {"Al–O": 12, "Hf–O": 7}, "made": {"Al–O": 8, "Hf–O": 6}}, "neighbours_Å": "O 2.06, O 2.08, Hf 2.87", "guest's_Bader_charge_e": -0.24, "cell's_moment_μB": 0, "highest_filled_level": {"over_the_film's_valence_edge_eV": 1.14, "share_on_the_guest": 0.57}, "film's_strain_energy_eV": -1.09, "atoms_within_3.6_Å_of_the_guest_xyz": "O -0.06 1.26 1.62; O -0.23 -1.47 -1.45; Al 0.38 -0.33 2.54; O -0.17 0.96 -2.44; Hf -2.19 1.27 1.33; Hf 2.87 0.02 0.06; Al -2.03 -1.73 -1.17; Al 0.70 2.42 -1.60; O -1.68 -0.56 2.40; Al 1.28 -2.42 -1.23; O 2.15 -0.12 2.11; O 2.23 -2.07 0.22; O 2.34 1.58 -1.24; O -1.92 -2.39 0.42; Al -1.85 1.45 -2.09; O -2.28 2.11 -0.52; O 0.49 -2.13 2.29; Al 0.37 -0.61 -3.21; O -2.74 -0.22 -1.86; O 0.35 3.33 -0.04; Al 0.64 2.90 1.64; Al -1.28 -2.42 2.12; O 1.90 -1.52 -2.65"}, "highest_top": {"distance_from_the_lowest_site_Å": 4.5, "film's_bonds_changed_since_then": "none", "neighbours_Å": "O 2.02, O 2.34, Al 2.38, Al 2.38, O 2.48", "guest's_Bader_charge_e": -0.29, "cell's_moment_μB": 0, "highest_filled_level": {"over_the_film's_valence_edge_eV": 1.84, "share_on_the_guest": 0.68}, "lowest_empty_level": {"over_the_film's_valence_edge_eV": 4.33, "share_on_the_guest": 0.29}, "film's_strain_energy_eV": -0.23}, "hops": [{"neighbours_at_the_top_Å": "O 2.00, O 2.23, Al 2.34, O 2.36, Hf 2.61", "next_site_eV": 1.51, "neighbours_there_Å": "O 2.00, O 2.02, Al 2.50", "guest_moves_Å": 2.8, "film's_largest_move_Å": 1.3, "lesser_sites_passed": 2}, {"top_eV": 1.94, "neighbours_at_the_top_Å": "O 2.02, O 2.06, Al 2.50, Hf 2.66", "next_site_eV": 1.43, "neighbours_there_Å": "O 2.06, O 2.14, O 2.45, Hf 2.53", "guest_moves_Å": 0.7, "film's_largest_move_Å": 0.9}, {"top_eV": 1.88, "neighbours_at_the_top_Å": "O 2.02, O 2.11, O 2.34, Hf 2.59, Hf 2.63", "next_site_eV": 1.45, "guest_moves_Å": 1.3, "film's_largest_move_Å": 1.3, "lesser_sites_passed": 1}, {"top_eV": 3.42, "neighbours_at_the_top_Å": "O 2.02, O 2.34, Al 2.38, Al 2.38, O 2.48", "next_site_eV": 0.67, "neighbours_there_Å": "O 2.02, O 2.09, Al 2.43, Al 2.50", "guest_moves_Å": 3.2, "film's_largest_move_Å": 0.5, "lesser_sites_passed": 1}, {"top_eV": 1.8, "neighbours_at_the_top_Å": "O 1.97, O 2.22, O 2.49, Al 2.60, Hf 2.64, Al 3.05", "next_site_eV": 0.81, "neighbours_there_Å": "O 1.96, O 2.09, Hf 2.59, Hf 3.41", "guest_moves_Å": 2.2, "film's_largest_move_Å": 0.5, "lesser_sites_passed": 1}, {"top_eV": 3.07, "neighbours_at_the_top_Å": "O 2.14, O 2.21, O 2.29, O 2.40, Hf 2.61, Hf 2.75", "next_site_eV": 1.15, "neighbours_there_Å": "O 1.97, O 2.08, Hf 2.55", "guest_moves_Å": 3.9, "film's_largest_move_Å": 0.8, "lesser_sites_passed": 2}], "film's_bonds_changed_at_the_end": "none", "lasting_change_in_the_film_eV": 0.0}}, "cell 2": {"search": "5 paths that a learned potential proposed, 451 pulls and 14 bands met 252 sites and 52 converged saddles, in 16,576 force calls, of which the last 3,829 gained little or nothing.", "r²SCAN": {"lowest_site": {"film's_bonds_changed": {"broken": {"Al–O": 10, "Hf–O": 7}, "made": {"Al–O": 7, "Hf–O": 4}}, "neighbours_Å": "O 2.00, O 2.03, Hf 2.68, Al 3.05", "guest's_Bader_charge_e": -0.08, "cell's_moment_μB": 0, "highest_filled_level": {"over_the_film's_valence_edge_eV": 1.34, "share_on_the_guest": 0.64}, "film's_strain_energy_eV": 0.41}, "highest_top": {"distance_from_the_lowest_site_Å": 6.9, "film's_bonds_changed_since_then": {"broken": {"Al–O": 3, "Hf–O": 4}, "made": {"Al–O": 6, "Hf–O": 2}}, "guest's_Bader_charge_e": -0.27, "cell's_moment_μB": 0, "highest_filled_level": {"over_the_film's_valence_edge_eV": 1.35, "share_on_the_guest": 0.59}, "lowest_empty_level": {"over_the_film's_valence_edge_eV": 3.81, "share_on_the_guest": 0.23}, "film's_strain_energy_eV": 2.27}, "hops": [{"guest_moves_Å": 3.7, "film's_largest_move_Å": 1.2, "lesser_sites_passed": 4}, {"neighbours_at_the_top_Å": "O 1.99, O 2.30, Al 2.36, O 2.38, O 2.52, Al 2.58, Al 2.68, Hf 2.79", "guest_moves_Å": 3.2, "film's_largest_move_Å": 1.0, "lesser_sites_passed": 2}, {"neighbours_at_the_top_Å": "O 2.02, O 2.28, O 2.36, Al 2.44, Al 2.52, Hf 2.70", "neighbours_there_Å": "O 1.99, O 2.07, Al 2.38, Al 2.79", "guest_moves_Å": 1.2, "film's_largest_move_Å": 1.0}, {"neighbours_at_the_top_Å": "O 2.00, O 2.38, O 2.42, Al 2.44, Hf 2.74", "neighbours_there_Å": "O 2.00, O 2.07, Al 2.39, Hf 2.72", "guest_moves_Å": 0.7, "film's_largest_move_Å": 0.9, "lesser_sites_passed": 1}, {"neighbours_there_Å": "O 1.98, O 1.99, Al 2.41, Hf 2.59", "guest_moves_Å": 1.2, "film's_largest_move_Å": 0.9}, {"neighbours_at_the_top_Å": "O 2.02, O 2.16, O 2.36, Hf 2.52", "next_site_eV": 0.0, "neighbours_there_Å": "O 2.00, O 2.03, Hf 2.68, Al 3.05", "guest_moves_Å": 3.4, "film's_largest_move_Å": 1.1, "lesser_sites_passed": 3}], "film's_bonds_changed_at_the_end": "none", "lasting_change_in_the_film_eV": 0.0}}}, "doubts": ["Some of these results are doubtful; see the notes after them."], "notes_on_the_results": {"doubts": ["In cell 2 the guest leaves the film damaged, so a lower way probably exists, which may be a collective one."]}, "run_times": ["further relaxations at one charge, in r²SCAN at the searches' cutoff, in our DFT code, 2 runs (113 atoms): 76 to 87 s each on one H100.", "a stretch of the search for hops, in r²SCAN at the searches' cutoff, in our DFT code, 4 runs (113 atoms): 366 to 1,470 s each on one H100.", "searches for saddles and their ends with a learned potential, and not DFT, 4 runs (113 atoms): 225 to 605 s each on one shared H100.", "saddles from proposed paths, in r²SCAN at the searches' cutoff, in our DFT code, 2 runs (113 atoms): 108 to 263 s each on one H100.", "bands that could complete a lower chain, in r²SCAN at the searches' cutoff, in our DFT code (113 atoms): 56 s on one H100.", "single points in r²SCAN, with the search for lower states, in our DFT code, 8 runs (112 to 113 atoms): 175 to 941 s each on 8 vCPUs (AMD EPYC 9755).", "single points in r²SCAN, then r²SCAN+rVV10, then PBEsol, with the search for lower states, in our DFT code, 5 runs (113 atoms): 213 to 465 s each on 8 vCPUs (AMD EPYC 9755).", "single points in HSE06, then DD-PBE0, with the search for lower states, in our DFT code, 5 runs (113 atoms): 36 to 59 s each on one H100.", "relaxations of the film with the guest taken out, in r²SCAN at the searches' cutoff, in our DFT code, 2 runs (112 atoms): 195 to 344 s each on 4 vCPUs (AMD EPYC 9755)."]}